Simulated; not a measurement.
{"formula": "BaY2F8", "space_group": "I-42m", "property": "electric field gradients and quadrupole couplings", "method": {"name": "r²SCAN", "program": "dft", "known_error": "In our tests on 74 crystals, 83 quadrupole couplings of various elements lay typically 10% from the measured ones, and within 25% four times in five, though small ones can be far off."}, "notes": ["The gradients are for atoms at rest. Vzz is the tensor's principal value of largest size. A coupling is the size of eQVzz/h, for the isotope's tabulated quadrupole moment Q (Stone, IAEA, INDC(NDS)-0833, 2021). A site's number counts its element's sites in the structure's order.", "The remaining notes are on the crystal's structure and ground state.", "The gap of a halide in r²SCAN is typically 25 to 35% too narrow, by our tests."], "caution": "Some of these results are doubtful; see the notes after them.", "structure": {"cell": {"a": 5.368, "c": 13.447}, "sites": [["Ba", "2a", 0, 0, 0], ["Y", "4e", 0, 0, 0.311], ["F", "8i", 0.2062, 0.2062, 0.4144], ["F", "8i", 0.2059, 0.2059, 0.1911]], "relaxed_in": "r²SCAN", "starting_structure": "a calculated one from the Alexandria database"}, "values": {"sites": {"Ba": {"Vzz_1e21_V_per_m2": 4.46, "asymmetry": 0.0, "Vzz_axis": "along c", "isotope": "137Ba", "quadrupole_coupling_size_MHz": 25.5, "highest_NQR_line_MHz": 12.7}, "Y": {"Vzz_1e21_V_per_m2": 5.1, "asymmetry": 0.93}, "F1": {"Vzz_1e21_V_per_m2": 1.64, "asymmetry": 0.28}, "F2": {"Vzz_1e21_V_per_m2": 2.76, "asymmetry": 0.74}}}, "ground_state": {"method": "r²SCAN", "program": "dft", "energy_above_hull_meV_per_atom": 138, "magnetic_order": "none"}, "notes_on_the_results": {"notes": ["Where the asymmetry is near 1, Vzz's sign and axis say little.", "The remaining notes are on the crystal's structure and ground state.", "The crystal lies 138 meV per atom above another structure of this formula, one from the Materials Project in space group C2/m."]}, "run_times": {"this_property": ["r²SCAN single point with electric field gradients (11 atoms, 200 k-points): 16 s on 4 vCPUs (Intel Xeon)."]}}